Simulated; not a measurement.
{"formula": "HgIn2Te4", "space_group": "I-42m", "property": "relaxed structure and ground state", "method": {"name": "r²SCAN", "program": "dft", "spin_orbit_shift_from": {"band gap": "r²SCAN+SOC", "formation energy": "r²SCAN+SOC"}, "in_general": "The crystal is relaxed with density functional theory in a plane-wave PAW code, using r²SCAN, a meta-GGA functional, with spin. DFT starts from a learned potential's guess (PET-MAD or PET-OMat) where that lies near the starting structure, and from the starting structure too where the guess goes far. A few collinear magnetic orders are tried wherever a moment survives, and the relaxation keeps the starting symmetry unless such an order lowers it. All this is at 0 K, for perfectly ordered crystals, without zero-point energy, spin–orbit coupling, a Hubbard U or long-range dispersion forces.", "caveats": ["Two orderings of Hg and In have been reported. This is the one in I-42m, and the one in I-4 is calculated apart."]}, "values": {"volume_Å3_per_atom": 36.03, "density_g_per_cm3": 6.19, "formation_energy_eV_per_atom": -0.409, "cohesive_energy_eV_per_atom": 2.46, "band_gap_eV": 0.87, "least_direct_gap_eV": 0.87, "formation_energy_with_spin_orbit_eV_per_atom": -0.411, "band_gap_with_spin_orbit_eV": 0.62, "magnetic_order": "none"}, "structure": {"cell": {"a": 6.269, "c": 12.834}, "sites": [["Hg", "2a", 0, 0, 0], ["In", "4d", 0, 0.5, 0.25], ["Te", "8i", 0.2762, 0.2762, 0.1149]], "relaxed_in": "r²SCAN", "starting_structure": "a guess, made by ordering Hg and In as in a defect stannite, in the cell of an entry of the Crystallography Open Database", "before_relaxation": {"space_group": "I-42m", "cell": {"a": 6.186, "c": 12.37}, "sites": [["Hg", "2a", 0, 0, 0], ["In", "4d", 0, 0.5, 0.25], ["Te", "8i", 0.273, 0.273, 0.113]]}}, "notes_on_the_results": {"notes": ["Relaxed HgIn₂Te₄: space group I-42m, 7 atoms in the primitive cell, 36.03 Å³ per atom, 6.19 g/cm³", "Neighbours: Hg has 4 Te at 2.86 Å [HgTe₄ tetrahedron, angles 105 to 118°]. In has 4 Te at 2.82 Å [InTe₄ tetrahedron, angles 104 to 112°]. Te has 2 In at 2.82 Å and 1 Hg at 2.86 Å.", "Formation energy: −0.409 eV per atom, from solid Hg (space group R-3m), tetragonal In (space group I4/mmm) and trigonal Te (space group P3_121).", "Magnetism: no moments survive from a start with parallel spins.", "Band gap (r²SCAN): 0.87 eV, direct, at Γ.", "Band gap in r²SCAN, with spin–orbit coupling: 0.62 eV, against 0.87 eV without it. With it the gap is direct, or nearly so.", "In r²SCAN the coupling lowers the formation energy by 0.002 eV per atom, to −0.411."]}, "run_times": {"this_calculation": ["The learned potential PET-MAD, first guess at the structure, which DFT may not use (7 atoms): 16 s on 4 vCPUs (AMD EPYC).", "r²SCAN single point, 3 runs (7 atoms): from 5 s (75 k-points) to 27 s (36 k-points, spin-polarised) on 4 vCPUs (AMD EPYC), summing to 42 s.", "r²SCAN relaxation, 2 runs (7 atoms): 17 s (147 k-points, 2 steps) and 83 s (75 k-points, 4 steps) on 4 vCPUs.", "r²SCAN single point with band energies, 4 runs (7 atoms, 5×5×5 k-mesh): from 10 s (bands at 11 k-points) to 67 s (bands at 61 k-points) on 4 vCPUs, summing to 1.8 min.", "r²SCAN+SOC single point with band energies (7 atoms, 75 k-points, bands at 8 k-points): 47 s on 4 vCPUs (AMD EPYC).", "r²SCAN+SOC single point with band energies (7 atoms, 75 k-points, with a search for the band edges over many further k-points): 64 s on 16 vCPUs (Intel Xeon).", "Together these used 38 vCPU-minutes."]}}